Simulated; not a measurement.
{"formula": "YS", "space_group": "Fm-3m", "property": "sound speeds, the Debye temperature, and rough estimates of the thermal conductivity", "method": {"name": "Christoffel's equation for sound, starting from the crystal as relaxed in RPBE", "program": "dft", "run_in": "RPBE", "by_quantity": ["Debye temperature, longitudinal speed of sound, transverse speed of sound: RPBE, from the elastic constants"], "in_general": "The elastic constants, from strained cells in the ground state's own method, give the speeds and the Debye temperature. Cahill's model gives the conductivity of a glass, and Slack's formula a rough one for the crystal, with no scattering calculated and the anharmonicity guessed from Poisson's ratio. In our test on 51 measured crystals, with r²SCAN's elastic constants, Slack's was typically off by a factor of 2.6, either way. The ground state's own program gives the stresses. Our own scripts fit the elastic constants to them, and apply the published formulas."}, "values": {"longitudinal_sound_speed_of_a_polycrystal_in_km/s": 5.52, "shear_sound_speed_of_a_polycrystal_in_km/s": 2.95, "Debye_mean_of_the_sound_speeds_in_km/s": 3.12, "highest_sound_speed_in_any_direction_in_km/s": 6.71, "lowest_sound_speed_in_any_direction_in_km/s": 2.17, "acoustic_impedance_of_a_polycrystal_in_MRayl": 25.6, "Debye_temperature_from_the_elastic_constants_in_K": 333, "least_lattice_thermal_conductivity_at_300_K_by_Cahill's_model_in_W/(m_K)": 0.74, "lattice_thermal_conductivity_at_300_K_by_Slack's_formula_in_W/(m_K)": null}, "structure": {"cell": {"a": 5.575}, "sites": [["Y", "4a", 0, 0, 0], ["S", "4b", 0.5, 0.5, 0.5]], "relaxed_in": "RPBE", "starting_structure": "a measured one from the Crystallography Open Database"}, "notes_on_the_results": {"notes": ["Sound, from the elastic constants by the DFT code's RPBE: in a polycrystal 5.52 km/s lengthwise and 2.95 in shear, from a bulk modulus of 87.5 GPa, a shear modulus of 40.4 GPa and a density of 4.64 g/cm³. Its acoustic impedance is 25.6 MRayl.", "The three waves' speeds in km/s are 6.71, 2.17 and 2.17 along a. Over all directions they range from 2.17 to 6.71.", "Debye temperature: 333 K, from a mean speed of 3.12 km/s, which is over the single crystal's directions and weights the slowest waves most.", "Cahill's model gives 0.74 W/(m K) at 300 K for the conductivity that its lattice would have as a glass, which is roughly the least that it could have.", "In RPBE it is a metal, whose electrons carry and scatter heat, so Slack's estimate is left out."]}, "run_times": {"this_calculation": ["RPBE relaxation in a fixed cell for the elastic constants, 2 runs (2 atoms, 21×21×21 k-mesh, 1 step): 2 to 3 s each on 16 vCPUs (AMD EPYC)."]}}